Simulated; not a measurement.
{"formula": "SrHfS3", "space_group": "Pnma", "property": "point defect", "of": {"defect": "Al on Hf's site"}, "method": {"name": "HSE06 supercell at one k-point, with the atoms held where r²SCAN left them after a search in PBEsol, and corrected for its size", "program": "VASP 6.6.1, with our DFT code for the band gap and the permittivities, and pydefect 0.10.1 for the correction", "known_error": "Only two deep acceptors' levels were checked, which were 0.06 and 0.13 eV deeper than measured."}, "notes": ["Charges from +3 to −1 were calculated, in a supercell of 60 atoms whose images lie 9.8 Å apart. There, at one mean-value k-point, away from Γ, VASP relaxed 19 defect structures with PBEsol, and then, with r²SCAN, the best at each charge that the defect held. A relaxation stops, often at its first step in the second functional, once it is predicted to gain under 4 meV more in the first or 8 meV in the second, and that gain is counted. One that runs out of steps may have up to 50 meV left. The size correction (after Kumagai and Oba) uses a static permittivity of 36 to 40 by axis.", "This Al has no valence electron left to give once the defect's charge is −1, so at +3 the further holes are on the host's atoms. Only the nearest neighbours are listed, so longer bonds may be left out.", "The remaining notes are on the crystal's structure and ground state.", "The gap in r²SCAN is typically 20 to 30% too narrow, by our tests.", "With spin–orbit coupling a gap in r²SCAN is usually too narrow, so it needn't be nearer the real one than the gap without."], "caution": "Some of these results are doubtful; see the notes after them.", "values": {"host_band_gap_eV": 2.32, "stable_charges": null, "transition_levels": [{"charges": "+3/-1", "above_valence_band_eV": null, "below_conduction_band_eV": null}]}, "structure": {"cell": {"a": 7.088, "b": 9.746, "c": 6.741}, "sites": [["Sr", "4c", 0.0768, 0.25, 0.4768], ["Hf", "4a", 0, 0, 0], ["S", "4c", 0.4823, 0.25, 0.5941], ["S", "8d", 0.1981, 0.548, 0.694]], "relaxed_in": "r²SCAN", "starting_structure": "a calculated one from the Materials Project"}, "ground_state": {"method": "r²SCAN", "program": "our DFT code", "energy_above_hull_meV_per_atom": 7, "magnetic_order": "none"}, "notes_on_the_results": {"notes": ["VASP then ran HSE06 on four of the defect's structures and on the perfect cell, with the atoms held. Those are the states that were stable in r²SCAN or might become so, and the hybrid hasn't tested any other charge. The valence-band top is the perfect cell's highest level, moved by r²SCAN's step from its k-point to the true top, and the gap of 2.3 eV is HSE06's by our DFT code. These values leave out spin–orbit coupling, which narrows the ground state's gap by 0.11 eV.", "As the Fermi level rises through the gap, the defect's charge seems to go from +3 to −1. (+3/−1) isn't settled: at a charge of +2, its electron might trap itself in so polar a crystal, and no distortion that would trap it was calculated. Whatever that state's energy, the charges +3 and +1 cross 0.92 eV above the valence-band top and 1.41 eV below the conduction-band bottom. The charge of −1 may not be stable at all, since the state at a charge of +2 may lie lower.", "Counting from the valence-band top, the study from r²SCAN's energies, in the same gap, has (+3/−1) unsettled at 0.70 eV.", "At a charge of −1, it has 6 S at 2.45 to 2.52 Å, where Hf had 6 S at 2.52 to 2.55 Å. At a charge of +3, it has 4 S at 2.17 to 2.33 Å, where Hf had 6 S at 2.52 to 2.55 Å (of which 2 S are now 3.18 to 3.35 Å away), and lies 0.9 Å off the site, and one S atom has moved 2.1 Å off its site, and two S have formed a bond of 2.07 Å.", "These further numbers aren't settled. By HSE06's own states, at +3, +1, 0 and −1, (+3/−1) lies 0.81 eV above the valence-band top.", "The remaining notes are on the crystal's structure and ground state.", "The crystal lies 7 meV per atom above another structure of this formula, one from OQMD in space group Pnma too but with its atoms arranged differently."]}, "run_times": {"this_property": ["Our DFT code, r²SCAN single point (20 atoms, 24 k-points): 33 s on 4 vCPUs (AMD EPYC).", "Our DFT code, HSE06 single point with band energies (20 atoms, 24 k-points, bands at 5 k-points): 4.3 min on 16 vCPUs (AMD EPYC).", "Our DFT code, r²SCAN single point with band energies (20 atoms, 54 k-points, bands at 4 k-points): 37 s on 4 vCPUs (AMD EPYC).", "Our DFT code, r²SCAN DFPT Γ-point phonons, permittivity and Born charges with their ground state (20 atoms, 36 k-points, further k-points of its own for the field's response): 3.1 min on 16 vCPUs (AMD EPYC).", "pydefect, finite-size charge corrections, 29 runs: 2 to 5 s each on 4 vCPUs (AMD EPYC), summing to 67 s.", "Its runs, timed or not, include those on the perfect crystal, and the semilocal search for the defect's structures."]}}